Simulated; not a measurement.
{"formula": "LaZn2Ge2", "space_group": "I4/mmm", "property": "optical response and colour of a metal", "method": {"name": "r²SCAN", "program": "dft", "known_error": "In our tests on 21 metals, its reflectance near 633 nm missed the measured one by 4 percentage points in the median, but by 19 to 28 in copper, TiN and AuAl₂, and in an earlier test by 38 in VN."}, "notes": ["The spectrum is that of independent particles, without local fields or spin–orbit coupling. The free electrons' damping isn't calculated, but taken as 0.1 eV. The transitions between bands are smeared by 0.1 eV, and their lifetimes, which would smooth peaks and dips, are left out.", "A reflectance is a flat surface's at normal incidence, and the colour is that of its mirror reflection in daylight. They and ε are means over polarisations. The film is free-standing and has that mean ε, and the sunlight is AM1.5G. The sphere is far smaller than the wavelength, and a value for a range is a mean over photon energy. The dip is the lowest clear local minimum from 390 to 750 nm, and its place is only rough.", "r²SCAN misplaces the f levels of La, so the transitions from or to them are unreliable.", "The lowest plasmon is taken as the first energy at which ε₁ rises through zero with an ε₂ under 2, or under 5 if that zero is sharp. The strongest peak of energy loss can lie far higher. Over 8 eV ε₁ often grazes zero, so the plasmon can be many eV wide, and another zero could have counted. Its energy hasn't been tested against measurement."], "structure": {"cell": {"a": 4.478, "c": 9.974}, "sites": [["La", "2a", 0, 0, 0], ["Zn", "4e", 0, 0, 0.3788], ["Ge", "4d", 0, 0.5, 0.25]], "relaxed_in": "r²SCAN", "starting_structure": "a calculated one from the Alexandria database"}, "values": {"unscreened_plasma_energy_of_free_electrons_eV": 6.52, "least_unscreened_plasma_energy_over_polarisations_eV": 2.89, "polarisation_of_plasmon_and_onset": "across c", "lowest_plasmon_eV": 13.62, "interband_onset_eV": null, "reflectance_percent": {"450 nm": 58, "550 nm": 61, "633 nm": 64, "650 nm": 65}, "permittivity_at_633_nm": {"ε1": -7.4, "ε2": 22}, "dip_in_reflectance": {"wavelength_nm": 400, "reflectance_percent": 56}, "interband_ε2": {"0.5 eV": 27, "0.75 eV": 21, "1 eV": 26, "1.25 eV": 30, "1.5 eV": 30, "2 eV": 21, "3 eV": 15, "5 eV": 6.0}, "plasmonic_quality_−ε1/ε2_at_633_nm": 0.34, "colour_CIELAB": {"L*": 82, "a*": 1, "b*": 3, "C*": 3}, "sunlight_absorbed_by_an_opaque_piece_percent": 33, "daylight_through_a_10_nm_film_percent": 21, "width_of_hyperbolic_range_eV": 0.5, "absorption_of_a_small_sphere_in_water_um2_per_um3": {"400 to 700 nm": 14, "700 to 1350 nm": 3.4}, "mean_interband_ε2_from_800_to_2500_nm": 27}, "ground_state": {"method": "r²SCAN", "program": "dft", "energy_above_hull_meV_per_atom": 56, "magnetic_order": "none"}, "notes_on_the_results": {"notes": ["The free electrons' plasma energy is 6.52 eV (7.7 across c and 2.9 along c). The plasmon is given for light polarised across c, where the crystal conducts best. With the transitions between bands, the lowest plasmon lies at 13.62 eV, where that polarisation's ε₁ rises through zero and ε₂, with the free electrons' part, is 0.42.", "Up to 8 eV, the mean ε₂ of the transitions between bands has a local peak of 30 at 1.4 eV. For light polarised across c, the ε₂ of the transitions between bands is already over 1 at 0.3 eV, the lowest energy that is looked at, so no onset is given. A clear window, in which it stays under 1 just above the plasmon, is looked for only where the plasmon lies under 5 eV.", "At 633 nm, by axis, ε is −12 + 19i across c and 1.6 + 28i along c. Depending on the polarisation, it reflects 67% across c and 58% along c, a contrast of 9 points.", "The absorption of a small sphere of it in water has no strong, clear peak between 0.5 and 5 eV, but rises to 78 μm² per μm³ by 5 eV. The sphere's plasmon needs ε₁ near −3.5 and a small ε₂.", "From 0.58 eV to 1.08 eV the crystal is hyperbolic: ε₁ is negative for one polarisation and positive for another, and in both larger in size than ε₂. The loss matters least at 0.72 eV, where ε is −96 + 41i across c and 28 + 15i along c. Its lower end is set by the positive ε₁, and just beyond it ε is 13 + 14i along c. Its upper end is set by the positive ε₁, and just beyond it ε is 32 + 32i along c.", "The remaining notes are on the crystal's structure and ground state.", "Another structure of this formula, one from Alexandria in space group I4/mmm too but with its atoms arranged differently, lies 34 meV per atom below the crystal."]}, "run_times": {"this_property": ["r²SCAN single point with independent-particle optics (5 atoms, 600 k-points, 75 bands, k·p interpolation between the k-points): 53 s on 4 vCPUs (Intel Xeon)."]}}